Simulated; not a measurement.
{"formula": "Ti3CS", "space_group": "Cmcm", "property": "optical response and colour of a metal", "method": {"name": "r²SCAN", "program": "dft", "known_error": "In our tests on 21 metals, its reflectance near 633 nm missed the measured one by 4 percentage points in the median, but by 19 to 28 in copper, TiN and AuAl₂, and in an earlier test by 38 in VN."}, "notes": ["The spectrum is that of independent particles, without local fields or spin–orbit coupling. The free electrons' damping isn't calculated, but taken as 0.1 eV. The transitions between bands are smeared by 0.1 eV, and their lifetimes, which would smooth peaks and dips, are left out.", "A reflectance is a flat surface's at normal incidence, and the colour is that of its mirror reflection in daylight. They and ε are means over polarisations. The film is free-standing and has that mean ε, and the sunlight is AM1.5G. The sphere is far smaller than the wavelength, and a value for a range is a mean over photon energy.", "The lowest plasmon is taken as the first energy at which ε₁ rises through zero with an ε₂ under 2, or under 5 if that zero is sharp. The strongest peak of energy loss can lie far higher. Over 8 eV ε₁ often grazes zero, so the plasmon can be many eV wide, and another zero could have counted. Its energy hasn't been tested against measurement."], "structure": {"cell": {"a": 3.179, "b": 10.311, "c": 7.875}, "sites": [["Ti", "4c", 0, 0.0644, 0.25], ["Ti", "8f", 0, 0.3681, 0.06], ["C", "4a", 0, 0, 0], ["S", "4c", 0, 0.7414, 0.25]], "relaxed_in": "r²SCAN", "starting_structure": "a calculated one from the Alexandria database"}, "values": {"unscreened_plasma_energy_of_free_electrons_eV": 2.92, "least_unscreened_plasma_energy_over_polarisations_eV": 2.34, "polarisation_of_plasmon_and_onset": "along a", "lowest_plasmon_eV": 11.78, "interband_onset_eV": null, "reflectance_percent": {"450 nm": 45, "550 nm": 53, "633 nm": 55, "650 nm": 55}, "permittivity_at_633_nm": {"ε1": -1.4, "ε2": 21}, "interband_ε2": {"0.5 eV": 59, "0.75 eV": 59, "1 eV": 50, "1.25 eV": 37, "1.5 eV": 27, "2 eV": 20, "3 eV": 12, "5 eV": 9.1}, "plasmonic_quality_−ε1/ε2_at_633_nm": 0.07, "colour_CIELAB": {"L*": 78, "a*": 0, "b*": 7, "C*": 7}, "sunlight_absorbed_by_an_opaque_piece_percent": 42, "daylight_through_a_10_nm_film_percent": 26, "width_of_hyperbolic_range_eV": 0.0, "absorption_of_a_small_sphere_in_water_um2_per_um3": {"400 to 700 nm": 17, "700 to 1350 nm": 4.8}, "mean_interband_ε2_from_800_to_2500_nm": 47}, "ground_state": {"method": "r²SCAN", "program": "dft", "energy_above_hull_meV_per_atom": 0, "magnetic_order": "none"}, "notes_on_the_results": {"notes": ["The DFT code found the electrons' ground state again for the spectrum, with its own PAW datasets, at the structure that an earlier build had relaxed. The spectrum's ε₁ includes, at each photon energy, the part from the empty bands above those that are summed, and from the atoms' cores where their datasets allow that.", "The free electrons' plasma energy is 2.92 eV (3.3 along a, 2.3 along b and 3.0 along c). The plasmon is given for light polarised along a, where the crystal conducts best. That polarisation's ε₁ first rises through zero at 0.48 eV, but with an ε₂ of 57 that is too damped to count as a plasmon. The lowest zero that is sharp, or has little loss, is the plasmon at 11.78 eV.", "Up to 8 eV, the mean ε₂ of the transitions between bands has a local peak of 61 at 0.6 eV. For light polarised along a, the ε₂ of the transitions between bands is already over 1 at 0.3 eV, the lowest energy that is looked at, so no onset is given. A clear window, in which it stays under 1 just above the plasmon, is looked for only where the plasmon lies under 5 eV.", "At 633 nm, depending on the polarisation, it reflects 57% along a, 54% along b and 56% along c, a contrast of 3 points.", "The absorption of a small sphere of it in water has no strong, clear peak between 0.5 and 5 eV, but rises to 47 μm² per μm³ by 5 eV. The sphere's plasmon needs ε₁ near −3.5 and a small ε₂.", "From 2.59 eV to 3.50 eV, ε₁ is negative for one polarisation and positive for another, and that is the widest of several such stretches. But to count as hyperbolic it has to be larger in size than ε₂ in both, and no such range is 0.05 eV wide. Within that stretch it comes nearest at 3.31 eV, where ε is 1.2 + 8.9i along a, 1.9 + 12i along b and −1.7 + 11i along c."]}, "run_times": {"this_property": ["r²SCAN single point with independent-particle optics (10 atoms, 432 k-points, 74 empty bands, k·p interpolation between 216 of the k-points): 92 s on 16 vCPUs (Intel Xeon)."]}}